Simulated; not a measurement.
{"series": "The ions of CoF(CO)ₙ, in the gas", "what_changes": "the number of CO ligands, n", "about": "These values are gathered from the members' own records, and the series may have further members that aren't given here. A pair of members is compared in the methods that have both. The methods disagree on it if two put it in opposite orders, each by more than any stated margin, and it's otherwise too close to tell if one is within that margin. Signs are counted likewise. A percentage is null where the mean size is within the margin. Agreement between methods doesn't show that they're right.", "quantities": [{"quantity": "the vertical ionisation energy, in eV", "methods_and_checks": ["Single points in PySCF, in a triple-zeta basis with diffuse functions (quadruple zeta for CCSD(T)), on ωB97X-D3(BJ) structures, with a shared spin–orbit shift and, unless the value is vertical, zero-point energy. A member may never have been made. The check that follows covers only the members that are marked as within it. On 24 measured vertical ionisation energies of transition metals' compounds (d⁰ and d¹⁰ halides and oxides, metallocenes and two carbonyls), ωB97M-V is off by a mean of 0.22 eV (2.3%), which passes the limit of 5% that was set beforehand, as do its trends."], "members": [{"member": "CoF", "note": "The methods disagree on the spin of CoF: the quintet is lower in B2GP-PLYP-D3(BJ), by up to 0.10 eV. The relaxed CoF is taken as the triplet in every method. In ωB97M-V, CoF is a mixture of spins (⟨S²⟩ is 2.34, against 2.00 for a pure triplet), and no energy is corrected for that.", "ωB97M-V": 8.77, "PBE0-D3(BJ)": 8.7, "r²SCAN-D4": 8.87, "B2GP-PLYP-D3(BJ)": 8.53, "CCSD(T)": 8.64}, {"member": "CoF(CO)", "ωB97M-V": 9.29, "PBE0-D3(BJ)": 9.39, "r²SCAN-D4": 9.68, "B2GP-PLYP-D3(BJ)": 9.79, "CCSD(T)": 9.39}, {"member": "CoF(CO)2", "note": "In the reference determinant of B2GP-PLYP-D3(BJ), CoF(CO)2 is a mixture of spins (⟨S²⟩ is 2.24, against 2.00 for a pure triplet), which makes B2GP-PLYP-D3(BJ) less sure.", "ωB97M-V": 9.03, "PBE0-D3(BJ)": 9.16, "r²SCAN-D4": 9.48, "B2GP-PLYP-D3(BJ)": 9.31, "CCSD(T)": 9.14}, {"member": "CoF(CO)3", "note": "The methods disagree on the spin of CoF(CO)3: the singlet is lower in B2GP-PLYP-D3(BJ), by up to 0.28 eV. The relaxed CoF(CO)3 is taken as the triplet in every method. In the reference determinant of B2GP-PLYP-D3(BJ), CoF(CO)3 is a mixture of spins (⟨S²⟩ is 2.27, against 2.00 for a pure triplet), which makes B2GP-PLYP-D3(BJ) less sure.", "ωB97M-V": 8.72, "PBE0-D3(BJ)": 8.85, "r²SCAN-D4": 9.18, "B2GP-PLYP-D3(BJ)": 9.12, "CCSD(T)": 8.87}], "agreement": {"margin": 0.05, "all methods": {"on_each_member's_sign": {"agree": 4, "disagree": 0}, "on_each_pair's_order": {"agree": 5, "disagree": 0, "too_close_to_tell": 1}}, "PBE0-D3(BJ) against ωB97M-V": {"on_each_member's_sign": {"agree": 4, "disagree": 0}, "on_each_pair's_order": {"agree": 5, "disagree": 0, "too_close_to_tell": 1}, "mean_difference": 0.0725, "mean_absolute_difference_as_percent_of_the_mean_size": 1.2, "mean_absolute_difference_in_changes_between_members_as_percent_of_their_mean_size": 32.0}, "r²SCAN-D4 against ωB97M-V": {"on_each_member's_sign": {"agree": 4, "disagree": 0}, "on_each_pair's_order": {"agree": 5, "disagree": 0, "too_close_to_tell": 1}, "mean_difference": 0.35, "mean_absolute_difference_as_percent_of_the_mean_size": 3.9, "mean_absolute_difference_in_changes_between_members_as_percent_of_their_mean_size": 57.9}, "B2GP-PLYP-D3(BJ) against ωB97M-V": {"on_each_member's_sign": {"agree": 4, "disagree": 0}, "on_each_pair's_order": {"agree": 5, "disagree": 0, "too_close_to_tell": 1}, "mean_difference": 0.235, "mean_absolute_difference_as_percent_of_the_mean_size": 4.0, "mean_absolute_difference_in_changes_between_members_as_percent_of_their_mean_size": 118.8}, "CCSD(T) against ωB97M-V": {"on_each_member's_sign": {"agree": 4, "disagree": 0}, "on_each_pair's_order": {"agree": 5, "disagree": 0, "too_close_to_tell": 1}, "mean_difference": 0.0575, "mean_absolute_difference_as_percent_of_the_mean_size": 1.4, "mean_absolute_difference_in_changes_between_members_as_percent_of_their_mean_size": 43.1}}}, {"quantity": "the adiabatic ionisation energy, in eV", "methods_and_checks": ["Single points in PySCF, in a triple-zeta basis with diffuse functions (quadruple zeta for CCSD(T)), on ωB97X-D3(BJ) structures, with a shared spin–orbit shift and, unless the value is vertical, zero-point energy. A member may never have been made. Each ion has the lowest form that any start reached. Other isomers weren't searched for, and may lie lower. The check that follows covers only the members that are marked as within it. On 23 measured adiabatic ionisation energies of transition metals' compounds (small oxides, carbonyls, Cp compounds and three monofluorides), ωB97M-V is off by a mean of 0.22 eV (2.9%), which passes the limit of 5% that was set beforehand, as do its trends."], "members": [{"member": "CoF", "note": "The methods disagree on the spin of CoF: the quintet is lower in B2GP-PLYP-D3(BJ), by up to 0.10 eV. The relaxed CoF is taken as the triplet in every method. In ωB97M-V, CoF is a mixture of spins (⟨S²⟩ is 2.34, against 2.00 for a pure triplet), and no energy is corrected for that.", "ωB97M-V": 8.71, "PBE0-D3(BJ)": 8.63, "r²SCAN-D4": 8.8, "B2GP-PLYP-D3(BJ)": 8.47, "CCSD(T)": 8.56}, {"member": "CoF(CO)", "ωB97M-V": 8.69, "PBE0-D3(BJ)": 8.86, "r²SCAN-D4": 9.33, "B2GP-PLYP-D3(BJ)": 9.23, "CCSD(T)": 8.84}, {"member": "CoF(CO)2", "note": "CCSD(T) is unsure, since its triples move it by 0.66 eV for this value. In the reference determinant of B2GP-PLYP-D3(BJ), CoF(CO)2 is a mixture of spins (⟨S²⟩ is 2.24, against 2.00 for a pure triplet), which makes B2GP-PLYP-D3(BJ) less sure.", "ωB97M-V": 8.29, "PBE0-D3(BJ)": 8.52, "r²SCAN-D4": 9.07, "B2GP-PLYP-D3(BJ)": 8.62, "CCSD(T)": 8.49}, {"member": "CoF(CO)3", "note": "The methods disagree on the spin of CoF(CO)3: the singlet is lower in B2GP-PLYP-D3(BJ), by up to 0.28 eV. The relaxed CoF(CO)3 is taken as the triplet in every method. The methods disagree on the spin of CoF(CO)3⁺: the doublet is lower in r²SCAN-D4, by up to 0.09 eV. The relaxed CoF(CO)3⁺ is taken as the quartet in every method. Its own record has more doubts.", "ωB97M-V": 8.0, "PBE0-D3(BJ)": 8.29, "r²SCAN-D4": 8.9, "B2GP-PLYP-D3(BJ)": 8.48, "CCSD(T)": 8.33}], "agreement": {"margin": 0.05, "all methods": {"on_each_member's_sign": {"agree": 4, "disagree": 0}, "on_each_pair's_order": {"agree": 3, "disagree": 2, "too_close_to_tell": 1}}, "PBE0-D3(BJ) against ωB97M-V": {"on_each_member's_sign": {"agree": 4, "disagree": 0}, "on_each_pair's_order": {"agree": 5, "disagree": 0, "too_close_to_tell": 1}, "mean_difference": 0.152, "mean_absolute_difference_as_percent_of_the_mean_size": 2.3, "mean_absolute_difference_in_changes_between_members_as_percent_of_their_mean_size": 46.2}, "r²SCAN-D4 against ωB97M-V": {"on_each_member's_sign": {"agree": 4, "disagree": 0}, "on_each_pair's_order": {"agree": 3, "disagree": 2, "too_close_to_tell": 1}, "mean_difference": 0.603, "mean_absolute_difference_as_percent_of_the_mean_size": 7.2, "mean_absolute_difference_in_changes_between_members_as_percent_of_their_mean_size": 101.6}, "B2GP-PLYP-D3(BJ) against ωB97M-V": {"on_each_member's_sign": {"agree": 4, "disagree": 0}, "on_each_pair's_order": {"agree": 3, "disagree": 1, "too_close_to_tell": 2}, "mean_difference": 0.278, "mean_absolute_difference_as_percent_of_the_mean_size": 4.7, "mean_absolute_difference_in_changes_between_members_as_percent_of_their_mean_size": 98.4}, "CCSD(T) against ωB97M-V": {"on_each_member's_sign": {"agree": 4, "disagree": 0}, "on_each_pair's_order": {"agree": 5, "disagree": 0, "too_close_to_tell": 1}, "mean_difference": 0.133, "mean_absolute_difference_as_percent_of_the_mean_size": 2.5, "mean_absolute_difference_in_changes_between_members_as_percent_of_their_mean_size": 58.9}}}, {"quantity": "the adiabatic electron affinity, in eV", "methods_and_checks": ["Single points in PySCF, in a triple-zeta basis with diffuse functions (quadruple zeta for CCSD(T)), on ωB97X-D3(BJ) structures, with a shared spin–orbit shift and, unless the value is vertical, zero-point energy. A member may never have been made. Each ion has the lowest form that any start reached. Other isomers weren't searched for, and may lie lower. The check that follows covers only the members that are marked as within it. On 36 measured adiabatic electron affinities of transition metals' compounds (mostly oxides and carbonyls, with only two halides), ωB97M-V is off by a mean of 0.20 eV (9.8%), which passes the limit of 12% that was set beforehand, as do its trends."], "members": [{"member": "CoF", "note": "The methods disagree on the spin of CoF: the quintet is lower in B2GP-PLYP-D3(BJ), by up to 0.10 eV. The relaxed CoF is taken as the triplet in every method. In ωB97M-V, CoF is a mixture of spins (⟨S²⟩ is 2.34, against 2.00 for a pure triplet), and no energy is corrected for that.", "ωB97M-V": 1.41, "PBE0-D3(BJ)": 1.48, "r²SCAN-D4": 1.53, "B2GP-PLYP-D3(BJ)": 1.58, "CCSD(T)": 1.6}, {"member": "CoF(CO)", "note": "In ωB97M-V, CoF(CO)⁻ is a mixture of spins (⟨S²⟩ is 1.01, against 0.75 for a pure doublet), and no energy is corrected for that.", "ωB97M-V": 1.43, "PBE0-D3(BJ)": 1.44, "r²SCAN-D4": 1.76, "B2GP-PLYP-D3(BJ)": 0.83, "CCSD(T)": 1.74}, {"member": "CoF(CO)2", "note": "ωB97M-V is 0.51 eV from CCSD(T) for this value, so the main value is unsure. In the reference determinant of B2GP-PLYP-D3(BJ), CoF(CO)2 is a mixture of spins (⟨S²⟩ is 2.24, against 2.00 for a pure triplet), which makes B2GP-PLYP-D3(BJ) less sure. Its own record has more doubts.", "ωB97M-V": 1.41, "PBE0-D3(BJ)": 1.63, "r²SCAN-D4": 2.06, "B2GP-PLYP-D3(BJ)": 1.57, "CCSD(T)": 1.91}, {"member": "CoF(CO)3", "note": "The methods disagree on the spin of CoF(CO)3: the singlet is lower in B2GP-PLYP-D3(BJ), by up to 0.28 eV. The relaxed CoF(CO)3 is taken as the triplet in every method. ωB97M-V is 0.44 eV from CCSD(T) for this value, so the main value is unsure. Its own record has more doubts.", "ωB97M-V": 1.37, "PBE0-D3(BJ)": 1.63, "r²SCAN-D4": 2.14, "B2GP-PLYP-D3(BJ)": 1.38, "CCSD(T)": 1.81}], "agreement": {"margin": 0.05, "all methods": {"on_each_member's_sign": {"agree": 4, "disagree": 0}, "on_each_pair's_order": {"agree": 0, "disagree": 4, "too_close_to_tell": 2}}, "PBE0-D3(BJ) against ωB97M-V": {"on_each_member's_sign": {"agree": 4, "disagree": 0}, "on_each_pair's_order": {"agree": 0, "disagree": 1, "too_close_to_tell": 5}, "mean_difference": 0.14, "mean_absolute_difference_as_percent_of_the_mean_size": 10.0, "mean_absolute_difference_in_changes_between_members_as_percent_of_their_mean_size": null}, "r²SCAN-D4 against ωB97M-V": {"on_each_member's_sign": {"agree": 4, "disagree": 0}, "on_each_pair's_order": {"agree": 0, "disagree": 1, "too_close_to_tell": 5}, "mean_difference": 0.468, "mean_absolute_difference_as_percent_of_the_mean_size": 33.3, "mean_absolute_difference_in_changes_between_members_as_percent_of_their_mean_size": null}, "B2GP-PLYP-D3(BJ) against ωB97M-V": {"on_each_member's_sign": {"agree": 4, "disagree": 0}, "on_each_pair's_order": {"agree": 0, "disagree": 1, "too_close_to_tell": 5}, "mean_difference": -0.065, "mean_absolute_difference_as_percent_of_the_mean_size": 16.7, "mean_absolute_difference_in_changes_between_members_as_percent_of_their_mean_size": null}, "CCSD(T) against ωB97M-V": {"on_each_member's_sign": {"agree": 4, "disagree": 0}, "on_each_pair's_order": {"agree": 0, "disagree": 1, "too_close_to_tell": 5}, "mean_difference": 0.36, "mean_absolute_difference_as_percent_of_the_mean_size": 25.6, "mean_absolute_difference_in_changes_between_members_as_percent_of_their_mean_size": null}}}, {"quantity": "the peak of the total cross section for ionisation by electrons, in Å²", "methods_and_checks": ["The binary-encounter-Bethe (BEB) model, on PySCF's Hartree–Fock orbitals with its threshold moved to DFT's ionisation energy, or on G₀W₀'s levels from ωB97X-D3(BJ). Both have core potentials beyond Ne. On 1 measured peak cross section of a transition metal's compound, BEB on Hartree–Fock's levels is off by 0.30 Å² (2.0%), but that is too few to judge."], "members": [{"member": "CoF", "note": "Hartree–Fock's electronic state is only partly like DFT's, so the sum on its levels is rougher than usual. The methods disagree on the spin of CoF: the quintet is lower in B2GP-PLYP-D3(BJ), by up to 0.10 eV. The relaxed CoF is taken as the triplet in every method. Its own record has more doubts.", "BEB on Hartree–Fock's levels": 4.18, "BEB on G₀W₀'s levels": 5.67}, {"member": "CoF(CO)", "BEB on Hartree–Fock's levels": 6.65, "BEB on G₀W₀'s levels": 8.2}, {"member": "CoF(CO)2", "note": "In the reference determinant of B2GP-PLYP-D3(BJ), CoF(CO)2 is a mixture of spins (⟨S²⟩ is 2.24, against 2.00 for a pure triplet), which makes B2GP-PLYP-D3(BJ) less sure.", "BEB on Hartree–Fock's levels": 8.39, "BEB on G₀W₀'s levels": 11.0}, {"member": "CoF(CO)3", "note": "The methods disagree on the spin of CoF(CO)3: the singlet is lower in B2GP-PLYP-D3(BJ), by up to 0.28 eV. The relaxed CoF(CO)3 is taken as the triplet in every method. In the reference determinant of B2GP-PLYP-D3(BJ), CoF(CO)3 is a mixture of spins (⟨S²⟩ is 2.27, against 2.00 for a pure triplet), which makes B2GP-PLYP-D3(BJ) less sure.", "BEB on Hartree–Fock's levels": 10.6, "BEB on G₀W₀'s levels": 13.7}], "agreement": {"BEB on G₀W₀'s levels against BEB on Hartree–Fock's levels": {"on_each_member's_sign": {"agree": 4, "disagree": 0}, "on_each_pair's_order": {"agree": 6, "disagree": 0}, "mean_difference": 2.19, "mean_absolute_difference_as_percent_of_the_mean_size": 29.3, "mean_absolute_difference_in_changes_between_members_as_percent_of_their_mean_size": 28.0}}}, {"quantity": "the mean static electronic polarisability, in Å³", "methods_and_checks": ["ωB97M-V without its VV10 term, in PySCF, with all electrons in x2c-TZVPPall and diffuse functions. The polarisability is the electronic part alone, from the dipole in small static fields. The check that follows covers only the members that are marked as within it. On 16 measured polarisabilities (of hydrides, halides, three metallocenes and OsO4), ωB97M-V is off by a mean of 0.31 Å³ (3.6%), which passes the limit of 6% that was set beforehand, as do its trends."], "members": [{"member": "CoF", "note": "The methods disagree on the spin of CoF: the quintet is lower in B2GP-PLYP-D3(BJ), by up to 0.10 eV. The relaxed CoF is taken as the triplet in every method. In ωB97M-V, CoF is a mixture of spins (⟨S²⟩ is 2.34, against 2.00 for a pure triplet), and no energy is corrected for that.", "ωB97M-V": 6.28}, {"member": "CoF(CO)", "ωB97M-V": 6.24}, {"member": "CoF(CO)2", "note": "In the reference determinant of B2GP-PLYP-D3(BJ), CoF(CO)2 is a mixture of spins (⟨S²⟩ is 2.24, against 2.00 for a pure triplet), which makes B2GP-PLYP-D3(BJ) less sure.", "ωB97M-V": 8.3}, {"member": "CoF(CO)3", "note": "The methods disagree on the spin of CoF(CO)3: the singlet is lower in B2GP-PLYP-D3(BJ), by up to 0.28 eV. The relaxed CoF(CO)3 is taken as the triplet in every method. In the reference determinant of B2GP-PLYP-D3(BJ), CoF(CO)3 is a mixture of spins (⟨S²⟩ is 2.27, against 2.00 for a pure triplet), which makes B2GP-PLYP-D3(BJ) less sure.", "ωB97M-V": 10.5}]}]}